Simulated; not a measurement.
{"molecule": "Mo(CF3)F5", "what": "How pentafluoro(trifluoromethyl)molybdenum ionises, takes up an electron and breaks into ions, in the gas", "formula": "CF8Mo", "ligands": {"CF3": "trifluoromethyl"}, "about": "Each species is calculated as one molecule in vacuum, in its lowest form found. Molecules are chosen to fill series, and some have never been made.", "series": ["The ions of MoF5X, in the gas", "Ions by the loss of X from MoF5X, in the gas", "Ions by the loss of F from MoF5X, in the gas"], "method": {"program": "PySCF 2.15.1, with density fitting. Our own code converges most of its orbitals, by direct minimisation, moves the atoms, and does some of its sums in a faster order.", "structures": "Relaxed in ωB97X-D3(BJ) and def2-TZVP (def2-SVP on C and H past 12 atoms), with core potentials beyond Kr, and with diffuse s and p functions for an anion. Differences of its forces gave the harmonic vibrations. Hirshfeld's charges and spins rest on spherical, spin-restricted Hartree–Fock atoms in their ground configurations, with fractional fillings.", "search": "A neutral's shapes, conformers and spins were searched with the learned potential OrbMol-v2, and then with DFT. Each ion was relaxed in its likely spins, first in def2-SVP, from the neutral's structure, from forms that the potential proposed and, with up to 8 atoms, from stretched and bent ones. It's the lowest form that any start reached, even if its bonds changed. Other isomers weren't searched for, and may lie lower.", "energies": "Differences of single points on those structures, with all electrons and scalar relativity (X2C), in x2c-TZVPPall with diffuse s, p and d functions (on H, x2c-TZVPall with a diffuse s). Each electronic state is the lowest found in ωB97X-D3(BJ), and the other methods start from it. Open shells are unrestricted, and so is a singlet where that was found to lower it. The main method is ωB97M-V, whose VV10 term is added after convergence, and B2GP-PLYP is a double hybrid. Each species has the spin that is lowest in ωB97M-V, unless all three other functionals put another lower. PBE0, and r²SCAN more so, tend to spread a hole or an extra electron too widely, which makes such ions too stable. An anion counts only if it holds its electron, in ωB97M-V and at its own structure, since the energy of one that doesn't depends on the basis.", "shared_terms": "Every method's value includes the same spin–orbit shift, from two-component X2C with Boettger's screening, in a split-valence basis, with 30% exact and 70% non-collinear Slater exchange, whose spin part is scaled where a transition metal's spin would otherwise change. In tests that scaling itself lowered a state by up to 0.14 eV (2% of an ionisation energy), and which states had it isn't recorded. The shift can also miss much of a degenerate level's lowering, which matters most in small radicals of heavy metals. Adiabatic values and thresholds are for 0 K, with the same unscaled zero-point energies. Vertical ones have none. An affinity is positive where the anion lies below the neutral.", "neutrals_whose_search_was_refined_in_PBE0-D3(BJ)_in_dft": ["Mo(CF3)F5", "MoF5", "CF3"]}, "checks_against_measurements": ["On 24 measured vertical ionisation energies of transition metals' compounds (d⁰ and d¹⁰ halides and oxides, metallocenes and two carbonyls), ωB97M-V is off by a mean of 0.22 eV (2.3%), which passes the limit of 5% that was set beforehand, as do its trends. It had no case like this one, so this counts as unchecked.", "On 23 measured adiabatic ionisation energies of transition metals' compounds (small oxides, carbonyls, Cp compounds and three monofluorides), ωB97M-V is off by a mean of 0.22 eV (2.9%), which passes the limit of 5% that was set beforehand, as do its trends. It had no case like this one, so this counts as unchecked.", "On 36 measured adiabatic electron affinities of transition metals' compounds (mostly oxides and carbonyls, with only two halides), ωB97M-V is off by a mean of 0.20 eV (9.8%), which passes the limit of 12% that was set beforehand, as do its trends. It had no case like this one, so this counts as unchecked.", "On 14 measured vertical detachment energies (two thirds of them of metal halides' closed-shell anions), ωB97M-V is off by a mean of 0.13 eV (2.7%), but that is too few to judge. It gave no value for 1 more. Its mean signed error is -2.0%, and its largest is 0.22 eV. Its differences between related molecules are 17% off, and 5 of the 5 that are clearly not zero have the right sign. The other methods' mean errors are PBE0-D3(BJ) 11.1% on 14, r²SCAN-D4 15.0% on 14, B2GP-PLYP-D3(BJ) 5.4% on 14, CCSD(T) 1.2% on 14.", "On 16 measured thresholds of dissociative ionisation (of halomethanes, three hydrides and three carbonyls), ωB97M-V is off by a mean of 0.25 eV (2.1%), which passes the limit of 3% that was set beforehand, as do its trends. It had no case like this one, so this counts as unchecked.", "Vertical affinities and the other thresholds have no check of their own."], "check_of_the_search": "120 of these molecules, of up to 25 atoms, were drawn at random and calculated again from other starts, with twice the search. Of 63 main-group ones, 59 kept their ionisation energies and adiabatic affinity within 0.05 eV (about 0.5% of an ionisation energy), and in 1 a value changed by over 0.2 eV or only one search found the ion. Of 57 with a transition metal, 54 kept their ionisation energies and adiabatic affinity within 0.05 eV (about 0.5% of an ionisation energy), and in none a value changed by over 0.2 eV or only one search found the ion.", "check_in_a_second_code": "Psi4 1.11 repeated ωB97M-V's single points for 56 small molecules drawn at random, from its own first guess and with no search for the electronic state. Of 99 adiabatic ionisation energies and affinities, 88 agree within 0.02 eV (about 0.2% of an ionisation energy, or 1% of an affinity), and 9 differ by over 0.1 eV. In 8 of those Psi4's total energies are the higher, as they would be if it stopped in a higher state. The median difference is 0.3 meV. ", "doubts": ["Some of these results are doubtful; see the notes after them."], "ionisation": {"vertical_ionisation_energy": {"eV": {"ωB97M-V": 12.12, "PBE0-D3(BJ)": 11.94, "r²SCAN-D4": 11.56, "B2GP-PLYP-D3(BJ)": 12.01}, "agreement": "They agree on its sign, and span 0.56 eV (5% of ωB97M-V's).", "of_which_eV": {"spin–orbit": 0.0}}, "adiabatic_ionisation_energy": {"the_ion_is": "rearranged", "eV": {"ωB97M-V": 8.15, "PBE0-D3(BJ)": 8.29, "r²SCAN-D4": 8.69, "B2GP-PLYP-D3(BJ)": 8.38}, "agreement": "They agree on its sign, and span 0.54 eV (7% of ωB97M-V's).", "of_which_eV": {"zero-point": 0.0, "spin–orbit": 0.0}}, "the_ion's_relaxation_from_the_neutral's_structure_in_ωB97M-V_eV": -3.96, "the_orbital_that_is_emptied_in_ωB97M-V": {"percent_on": {"F 2p": 50, "Mo 4d": 22, "C 2p": 15, "C 2s": 6, "beyond the free atoms' filled and partly filled shells": 5}, "rms_radius_Å": 1.7, "without_that_electron_it_is_a": "doublet"}, "notes": ["Mo(CF3)F5⁺ has 1 stretched or broken Mo–C bond (3.43 Å) and 1 new C–F contact at a bonding distance (1.44 Å).", "A spectrum is unlikely to show the adiabatic value, since that form is so unlike the neutral, and a barrier may lie between them.", "In the search's def2-SVP, the lowest form with the neutral's bonds is a doublet 2.6 eV higher, which may not be a minimum."]}, "attachment": {"vertical_electron_affinity": {"eV": {"ωB97M-V": 3.6, "PBE0-D3(BJ)": 3.42, "r²SCAN-D4": 2.94, "B2GP-PLYP-D3(BJ)": 3.39}, "agreement": "They agree on its sign, and span 0.66 eV (18% of ωB97M-V's).", "of_which_eV": {"spin–orbit": 0.0}}, "adiabatic_electron_affinity": {"eV": {"ωB97M-V": 4.43, "PBE0-D3(BJ)": 4.16, "r²SCAN-D4": 3.8, "B2GP-PLYP-D3(BJ)": 4.24}, "agreement": "They agree on its sign, and span 0.63 eV (14% of ωB97M-V's).", "of_which_eV": {"zero-point": 0.08, "spin–orbit": 0.01}}, "anion's_vertical_detachment_energy": {"eV": {"ωB97M-V": 5.23, "PBE0-D3(BJ)": 4.99, "r²SCAN-D4": 4.44, "B2GP-PLYP-D3(BJ)": 4.88}, "agreement": "They agree on its sign, and span 0.79 eV (15% of ωB97M-V's).", "of_which_eV": {"spin–orbit": 0.01}}, "the_ion's_relaxation_from_the_neutral's_structure_in_ωB97M-V_eV": -0.74, "the_extra_electron's_orbital_in_the_relaxed_anion_in_ωB97M-V": {"percent_on": {"Mo 4d": 67, "F 2p": 28, "beyond the free atoms' filled and partly filled shells": 6}, "rms_radius_Å": 1.3, "without_that_electron_it_is_a": "singlet"}}, "breaking": {"a_threshold_is": "The least energy that an electron has to bring, for two parts at rest in their lowest forms. An ion can appear later than that, since no barrier or rate of breaking is calculated, and attachment happens only at the molecule's resonances, which aren't calculated either. A negative threshold means that the step gives out energy. To break a bond into neutrals or an ion pair, an electron usually has to excite the molecule first, which can take several eV more than the energy given. Only the breaks that are listed were calculated, and another, such as one within a ligand or the loss of H2 or HX, may need less.", "breaks": [{"parts": [{"species": "MoF5", "name": "molybdenum pentafluoride", "spins": {"MoF5": "doublet", "MoF5⁺": "singlet", "MoF5⁻": "triplet"}, "in_ωB97M-V_eV": {"adiabatic ionisation energy": 10.23, "adiabatic electron affinity": 3.35}}, {"species": "CF3", "name": "trifluoromethyl radical", "spins": {"CF3": "doublet", "CF3⁺": "singlet", "CF3⁻": "singlet"}, "in_ωB97M-V_eV": {"adiabatic ionisation energy": 8.91, "adiabatic electron affinity": 1.84}}], "thresholds": [{"bond dissociation energy at 0 K": "Mo(CF3)F5 → MoF5 + CF3", "eV": {"ωB97M-V": 0.83, "PBE0-D3(BJ)": 0.79, "r²SCAN-D4": 1.17, "B2GP-PLYP-D3(BJ)": 0.91}, "agreement": "They agree on its sign, and span 0.38 eV (46% of ωB97M-V's).", "of_which_eV": {"zero-point": -0.11, "spin–orbit": -0.01}}, {"dissociative ionisation": "e⁻ + Mo(CF3)F5 → MoF5⁺ + CF3 + 2 e⁻", "eV": {"ωB97M-V": 11.06, "PBE0-D3(BJ)": 10.86, "r²SCAN-D4": 10.85, "B2GP-PLYP-D3(BJ)": 10.88}, "agreement": "They agree on its sign, and span 0.21 eV (2% of ωB97M-V's).", "of_which_eV": {"zero-point": -0.06, "spin–orbit": 0.0}, "dissociation_energy_of_Mo(CF3)F5⁺_into_these_in_ωB97M-V_eV": 2.91}, {"dissociative ionisation": "e⁻ + Mo(CF3)F5 → MoF5 + CF3⁺ + 2 e⁻", "eV": {"ωB97M-V": 9.74, "PBE0-D3(BJ)": 9.88, "r²SCAN-D4": 10.29, "B2GP-PLYP-D3(BJ)": 9.98}, "agreement": "They agree on its sign, and span 0.55 eV (6% of ωB97M-V's).", "of_which_eV": {"zero-point": -0.04, "spin–orbit": -0.01}, "dissociation_energy_of_Mo(CF3)F5⁺_into_these_in_ωB97M-V_eV": 1.59}, {"dissociative attachment": "e⁻ + Mo(CF3)F5 → MoF5⁻ + CF3", "eV": {"ωB97M-V": -2.52, "PBE0-D3(BJ)": -2.37, "r²SCAN-D4": -1.71, "B2GP-PLYP-D3(BJ)": -2.34}, "agreement": "They agree on its sign, and span 0.81 eV (32% of ωB97M-V's).", "of_which_eV": {"zero-point": -0.14, "spin–orbit": 0.0}, "dissociation_energy_of_Mo(CF3)F5⁻_into_these_in_ωB97M-V_eV": 1.91}, {"dissociative attachment": "e⁻ + Mo(CF3)F5 → MoF5 + CF3⁻", "eV": {"ωB97M-V": -1.01, "PBE0-D3(BJ)": -0.7, "r²SCAN-D4": -0.33, "B2GP-PLYP-D3(BJ)": -0.75}, "agreement": "They agree on its sign, and span 0.68 eV (67% of ωB97M-V's).", "of_which_eV": {"zero-point": -0.19, "spin–orbit": -0.01}, "dissociation_energy_of_Mo(CF3)F5⁻_into_these_in_ωB97M-V_eV": 3.43}, {"ion pair": "e⁻ + Mo(CF3)F5 → MoF5⁻ + CF3⁺ + e⁻", "eV": {"ωB97M-V": 6.39, "PBE0-D3(BJ)": 6.71, "r²SCAN-D4": 7.41, "B2GP-PLYP-D3(BJ)": 6.73}, "agreement": "They agree on its sign, and span 1.02 eV (16% of ωB97M-V's).", "of_which_eV": {"zero-point": -0.08, "spin–orbit": 0.0}}]}, {"parts": [{"species": "Mo(CF3)F4", "name": "tetrafluoro(trifluoromethyl)molybdenum", "spins": {"Mo(CF3)F4": "doublet", "Mo(CF3)F4⁺": "triplet", "Mo(CF3)F4⁻": "triplet"}, "in_ωB97M-V_eV": {"adiabatic ionisation energy, to Mo(CF3)F4⁺ (rearranged)": 9.06, "adiabatic electron affinity": 3.79}, "notes": ["Mo(CF3)F4⁺ has 1 stretched or broken Mo–C bond (3.28 Å) and 1 new C–F contact at a bonding distance (1.51 Å).", "In the search's def2-SVP, the lowest form with the neutral's bonds is a singlet 0.9 eV higher, which may not be a minimum."]}, {"species": "F", "name": "fluorine atom", "spins": {"F": "doublet", "F⁺": "triplet", "F⁻": "singlet"}, "in_ωB97M-V_eV": {"adiabatic ionisation energy": 17.43, "adiabatic electron affinity": 3.34}}], "thresholds": [{"bond dissociation energy at 0 K": "Mo(CF3)F5 → Mo(CF3)F4 + F", "eV": {"ωB97M-V": 3.33, "PBE0-D3(BJ)": 3.36, "r²SCAN-D4": 3.89, "B2GP-PLYP-D3(BJ)": 3.48}, "agreement": "They agree on its sign, and span 0.56 eV (17% of ωB97M-V's).", "of_which_eV": {"zero-point": -0.11, "spin–orbit": -0.01}}, {"dissociative ionisation": "e⁻ + Mo(CF3)F5 → Mo(CF3)F4⁺ (rearranged) + F + 2 e⁻", "eV": {"ωB97M-V": 12.39, "PBE0-D3(BJ)": 12.53, "r²SCAN-D4": 13.32, "B2GP-PLYP-D3(BJ)": 12.73}, "agreement": "They agree on its sign, and span 0.93 eV (8% of ωB97M-V's).", "of_which_eV": {"zero-point": -0.08, "spin–orbit": -0.01}, "dissociation_energy_of_Mo(CF3)F5⁺_into_these_in_ωB97M-V_eV": 4.23}, {"dissociative ionisation": "e⁻ + Mo(CF3)F5 → Mo(CF3)F4 + F⁺ + 2 e⁻", "eV": {"ωB97M-V": 20.76, "PBE0-D3(BJ)": 20.8, "r²SCAN-D4": 21.41, "B2GP-PLYP-D3(BJ)": 20.85}, "agreement": "They agree on its sign, and span 0.65 eV (3% of ωB97M-V's).", "of_which_eV": {"zero-point": -0.11, "spin–orbit": 0.0}, "dissociation_energy_of_Mo(CF3)F5⁺_into_these_in_ωB97M-V_eV": 12.6}, {"dissociative attachment": "e⁻ + Mo(CF3)F5 → Mo(CF3)F4⁻ + F", "eV": {"ωB97M-V": -0.47, "PBE0-D3(BJ)": -0.23, "r²SCAN-D4": 0.51, "B2GP-PLYP-D3(BJ)": -0.2}, "agreement": "They disagree on its sign, and span 0.98 eV (209% of ωB97M-V's).", "of_which_eV": {"zero-point": -0.17, "spin–orbit": 0.0}, "dissociation_energy_of_Mo(CF3)F5⁻_into_these_in_ωB97M-V_eV": 3.97}, {"dissociative attachment": "e⁻ + Mo(CF3)F5 → Mo(CF3)F4 + F⁻", "eV": {"ωB97M-V": -0.01, "PBE0-D3(BJ)": 0.15, "r²SCAN-D4": 0.6, "B2GP-PLYP-D3(BJ)": 0.13}, "agreement": "They leave its sign open, as one is within 0.05 eV of zero, and span 0.61 eV.", "of_which_eV": {"zero-point": -0.11, "spin–orbit": 0.0}, "dissociation_energy_of_Mo(CF3)F5⁻_into_these_in_ωB97M-V_eV": 4.43}, {"ion pair": "e⁻ + Mo(CF3)F5 → Mo(CF3)F4⁺ (rearranged) + F⁻ + e⁻", "eV": {"ωB97M-V": 9.05, "PBE0-D3(BJ)": 9.31, "r²SCAN-D4": 10.04, "B2GP-PLYP-D3(BJ)": 9.38}, "agreement": "They agree on its sign, and span 0.99 eV (11% of ωB97M-V's).", "of_which_eV": {"zero-point": -0.08, "spin–orbit": 0.0}}]}], "notes": ["In ωB97M-V the lowest dissociative ionisation here is e⁻ + Mo(CF3)F5 → MoF5 + CF3⁺ + 2 e⁻, at 9.74 eV. It's the lowest in the other methods too.", "In ωB97M-V the lowest dissociative attachment here is e⁻ + Mo(CF3)F5 → MoF5⁻ + CF3, at -2.52 eV. It's the lowest in the other methods too."]}, "structures": [{"species": "Mo(CF3)F5", "spin": "singlet", "in_ωB97X-D3(BJ)": {"parts": [{"part": "Mo", "count": 1, "Hirshfeld_charge_e": 1.05}, {"part": "CF3", "count": 1, "distances_Å": {"Mo–C": 2.201}, "Hirshfeld_charge_e": -0.08}, {"part": "F", "count": 4, "distances_Å": {"Mo–F": 1.831}, "Hirshfeld_charge_e": -0.19}, {"part": "F", "count": 1, "distances_Å": {"Mo–F": 1.814}, "Hirshfeld_charge_e": -0.17}], "angles_degrees": {"C–Mo–F": [74, 78, 131], "F–Mo–F": [81, 83, 87, 91, 130, 141]}, "zero_point_energy_eV": 0.744, "atoms_Å": "Mo 0.000 0.000 0.000; F 1.588 -1.591 -1.975; C 1.536 -1.429 -0.664; F 1.273 -2.609 -0.095; F 2.720 -0.979 -0.238; F 0.722 0.858 -1.447; F 0.138 1.686 0.691; F 0.803 -0.589 1.516; F -1.592 -0.257 0.859; F -0.891 -0.936 -1.296"}}, {"species": "Mo(CF3)F5⁺", "spin": "doublet", "⟨S²⟩_in_ωB97M-V": 0.75, "starts_relaxed": {"by the learned potential": 18, "by DFT": 4}, "in_ωB97X-D3(BJ)": {"parts": [{"part": "Mo", "count": 1, "Hirshfeld_charge_e": 1.21, "Hirshfeld_spin": 0.78}, {"part": "CF3", "count": 1, "distances_Å": {"Mo–C": 3.428}, "Hirshfeld_charge_e": 0.32, "Hirshfeld_spin": 0.0}, {"part": "F", "count": 2, "distances_Å": {"Mo–F": 1.787}, "Hirshfeld_charge_e": -0.13, "Hirshfeld_spin": 0.07}, {"part": "F", "count": 2, "distances_Å": {"Mo–F": 1.768}, "Hirshfeld_charge_e": -0.11, "Hirshfeld_spin": 0.01}, {"part": "F", "count": 1, "distances_Å": {"Mo–F": 2.269}, "Hirshfeld_charge_e": -0.07, "Hirshfeld_spin": 0.01}], "angles_degrees": {"C–Mo–F": [18, 69, 78, 96, 164], "F–Mo–F": [80, 81, 82, 96, 100, 101, 107, 117, 128, 177]}, "zero_point_energy_eV": 0.749, "atoms_Å": "Mo 0.000 0.000 0.000; F 1.117 -0.335 -3.797; C 1.283 -1.266 -2.916; F 1.159 -2.455 -3.397; F 2.378 -1.109 -2.223; F 0.890 1.260 -0.904; F -0.183 0.786 1.591; F 0.925 -1.394 0.572; F -1.681 0.053 -0.560; F 0.204 -1.113 -1.966"}}, {"species": "Mo(CF3)F5⁻", "spin": "doublet", "⟨S²⟩_in_ωB97M-V": 0.75, "starts_relaxed": {"by the learned potential": 18, "by DFT": 3}, "in_ωB97X-D3(BJ)": {"parts": [{"part": "Mo", "count": 1, "Hirshfeld_charge_e": 0.84, "Hirshfeld_spin": 0.81}, {"part": "CF3", "count": 1, "distances_Å": {"Mo–C": 2.227}, "Hirshfeld_charge_e": -0.4, "Hirshfeld_spin": 0.01}, {"part": "F", "count": 1, "distances_Å": {"Mo–F": 1.837}, "Hirshfeld_charge_e": -0.24, "Hirshfeld_spin": -0.01}, {"part": "F", "count": 2, "distances_Å": {"Mo–F": 1.894}, "Hirshfeld_charge_e": -0.31, "Hirshfeld_spin": 0.07}, {"part": "F", "count": 1, "distances_Å": {"Mo–F": 1.847}, "Hirshfeld_charge_e": -0.24, "Hirshfeld_spin": 0.0}, {"part": "F", "count": 1, "distances_Å": {"Mo–F": 1.915}, "Hirshfeld_charge_e": -0.33, "Hirshfeld_spin": 0.05}], "angles_degrees": {"C–Mo–F": [78, 88, 90, 91, 166], "F–Mo–F": [87, 88, 90, 93, 106, 166, 174]}, "zero_point_energy_eV": 0.66, "atoms_Å": "Mo 0.000 0.000 0.000; F -2.846 -0.360 1.004; C -1.635 -0.970 1.159; F -1.416 -0.976 2.507; F -1.860 -2.281 0.835; F 0.245 -1.603 -0.864; F -1.220 0.444 -1.380; F 1.283 -0.602 1.257; F -0.566 1.384 1.084; F 1.287 1.206 -0.746"}}], "notes_on_the_results": {"doubts": ["ωB97M-V lies 0.32 eV outside the other functionals' range for e⁻ + Mo(CF3)F5 → MoF5⁻ + CF3⁺ + e⁻, so the main value is unsure. In smaller compounds of transition metals where it did so, CCSD(T) usually lay towards the others."]}, "run_times": ["ωB97X-D3(BJ) relaxations of a neutral species, with its vibrations, and its single points in four functionals and with spin–orbit coupling, and its ions at that structure, its Hartree–Fock orbitals and its dipole in small fields, in PySCF, 2 runs (9 to 10 atoms): 1,131 to 2,307 s each on 8 vCPUs (AMD EPYC, Intel Xeon).", "search over the ions' shapes, conformers and spins, with the learned potential OrbMol-v2, 4 runs (4 to 10 atoms): 17 to 51 s each on 4 vCPUs (AMD EPYC).", "ωB97X-D3(BJ) relaxations of a cation, with its vibrations, and its single points in four functionals and with spin–orbit coupling, in PySCF, 2 runs (9 to 10 atoms): 1,272 to 2,242 s each on 8 vCPUs (AMD EPYC, Intel Xeon).", "ωB97X-D3(BJ) relaxations of an anion, with its vibrations, and its single points in four functionals and with spin–orbit coupling, in PySCF, 2 runs (9 to 10 atoms): 1,802 to 3,837 s each on 8 vCPUs (AMD EPYC, Intel Xeon).", "ωB97X-D3(BJ) relaxations of a neutral species, with its vibrations, and its single points in four functionals and with spin–orbit coupling, and its ions at that structure, its Hartree–Fock orbitals and its dipole in small fields, in PySCF, 3 runs (1 to 6 atoms): 14 to 925 s each on 4 vCPUs (AMD EPYC).", "ωB97X-D3(BJ) relaxations of a cation, with its vibrations, and its single points in four functionals and with spin–orbit coupling, in PySCF, 3 runs (1 to 6 atoms): 10 to 471 s each on 4 vCPUs (AMD EPYC).", "ωB97X-D3(BJ) relaxations of an anion, with its vibrations, and its single points in four functionals and with spin–orbit coupling, in PySCF, 3 runs (1 to 6 atoms): 13 to 2,392 s each on 4 vCPUs (AMD EPYC).", "search over shapes, conformers and spins, with the learned potential OrbMol-v2 (9 atoms): 35 s on 4 vCPUs (AMD EPYC)."]}